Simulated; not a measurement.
{"material": "amorphous As₃₄S₃₄Se₃₂", "nominal_atomic_percent": {"As": 34.0, "S": 34.0, "Se": 32.0}, "how_its_cells_were_made": "A learned potential (a NEP) cooled 6 melts of about 100 atoms (starting temperature 1200 K) at 0.7 K/ps, under 0.3 GPa, and another, PET-MAD, annealed them. VASP, in r²SCAN+rVV10 without spin, then relaxed each glass's atoms and volume at 0 K. The melts were cooled under a load, which was chosen to bring six trial glasses near their measured densities. So fast a quench leaves more disorder than a real glass has, and the composition may really crystallise or unmix.", "cell": "Number 1 of 6. One cell's values scatter about the glass's.", "atoms_in_the_cell": {"As": 34, "S": 34, "Se": 32}, "structure": {"method": "A learned potential's quench, last relaxed in r²SCAN+rVV10 by our DFT code.", "cubic_cell_side_angstrom": 14.097, "positions_angstrom": {"As": [[13.07, 12.64, 6.93], [8.03, 3.36, 13.03], [11.28, 3.7, 0.85], [13.13, 1.19, 11.57], [12.38, 7.91, 9.54], [11.76, 6.45, 12.25], [11.46, 9.98, 4.87], [11.68, 11.46, 10.52], [2.24, 2.47, 3.18], [7.88, 10.69, 8.32], [2.99, 0.88, 5.99], [3.95, 3.05, 8.62], [9.28, 1.72, 7.01], [5.6, 4.93, 2.14], [9.28, 12.78, 5.46], [8.38, 13.77, 1.71], [11.77, 9.78, 1.59], [3.75, 7.05, 13.93], [2.85, 12.28, 2.05], [12.7, 4.68, 4.26], [5.2, 0.44, 2.79], [5.98, 13.2, 6.69], [5.1, 4.55, 11.56], [1.27, 0.1, 8.9], [0.84, 10.75, 0.11], [7.03, 5.84, 5.86], [10.02, 9.72, 12.76], [0.27, 3.3, 6.78], [6.53, 9.84, 11.68], [8.25, 3.49, 9.45], [10.67, 13.12, 13.1], [5.82, 8.09, 3.33], [0.81, 5.0, 0.81], [0.27, 7.23, 6.96]], "S": [[12.35, 7.48, 6.46], [5.41, 4.67, 9.25], [6.95, 1.43, 1.72], [2.27, 4.51, 9.24], [7.95, 10.51, 13.34], [1.99, 12.71, 14.07], [13.04, 2.56, 3.66], [6.5, 11.01, 6.46], [12.96, 8.37, 11.7], [11.4, 5.93, 10.06], [0.45, 3.63, 9.05], [12.48, 0.35, 13.54], [9.49, 4.99, 1.52], [1.54, 0.61, 4.28], [14.0, 2.27, 1.9], [7.22, 2.34, 7.79], [4.11, 12.99, 5.5], [10.33, 10.8, 3.01], [4.74, 10.85, 12.74], [8.9, 0.32, 13.68], [9.49, 13.56, 7.57], [1.81, 8.66, 6.03], [8.93, 5.87, 7.16], [7.16, 5.29, 12.17], [7.33, 8.51, 8.68], [10.27, 2.53, 8.87], [7.51, 7.76, 4.82], [3.36, 8.12, 7.25], [0.53, 7.33, 9.13], [1.17, 12.4, 7.51], [3.2, 9.71, 12.05], [3.97, 1.64, 10.41], [13.37, 11.26, 5.15], [9.96, 9.93, 10.5]], "Se": [[4.19, 2.67, 4.97], [3.62, 13.82, 9.42], [12.6, 5.71, 1.17], [2.43, 10.48, 10.12], [5.24, 12.35, 1.7], [0.23, 13.27, 10.86], [12.0, 10.89, 8.2], [12.04, 3.81, 6.42], [3.97, 9.92, 8.43], [10.99, 0.19, 4.65], [7.59, 1.92, 11.19], [10.52, 0.59, 2.36], [0.79, 4.33, 12.58], [13.2, 11.69, 1.51], [10.39, 13.51, 10.73], [9.61, 7.39, 13.0], [3.51, 1.49, 1.36], [4.16, 6.76, 11.55], [8.09, 4.02, 4.56], [1.09, 2.01, 12.59], [9.31, 7.92, 7.76], [2.42, 9.9, 1.76], [1.31, 7.2, 14.05], [1.32, 5.3, 5.91], [10.45, 3.83, 12.62], [12.63, 8.46, 3.45], [9.84, 5.32, 3.67], [4.33, 6.23, 3.77], [6.73, 6.93, 1.39], [7.4, 0.11, 4.89], [6.53, 11.67, 10.06], [3.96, 4.7, 0.37]]}}, "density": {"method": "The volume that VASP's r²SCAN+rVV10 gave after the learned potential's quench.", "known_error": "It was about 4% under the measured density in 32 chalcogenide glasses and films.", "g_per_cm3": 3.65}, "thermal_conductivity": {"method": "Calculated by the harmonic theory of Allen and Feldman, in r²SCAN+rVV10 without spin, by our plane-wave PAW DFT code. That relaxed the cell's atoms again at its volume, to 0.003 eV/Å, and found its force constants by perturbation theory, at 300 eV and Γ. They were interpolated to 4×4×4 wavevectors, with the long-ranged forces of the Born charges. A mode's diffusivity sums its couplings to the others by the heat flux, and we gave that sum's delta function a Gaussian's standard deviation of 0.47 meV, which is four spacings of the lower half of the modes. The modes have Bose–Einstein statistics, and the structure is frozen at every temperature. Anharmonicity, the long free paths of sound waves, any electrons' heat and a film's interfaces are left out.", "known_error": "It usually reads low, and it failed its check on changes. For about 35 chalcogenide glasses and films at room temperature, it gave a median of about 0.75 of the measured value, and 0.6 to 1.15 for eight in ten. Most bulk selenides read about 0.7, as did Ge₂Sb₂Te₅, the best-measured film, while one laboratory's films and two Te-rich glasses mostly read high. It followed the changes among bulk Ge–Ga–Se glasses, but among like tellurides it did worse than assuming none. Other temperatures are unchecked, and many such glasses soften or crystallise below 600 K.", "at_300_k_w_per_m_k": 0.152, "along_x_y_and_z_at_300_k_w_per_m_k": [0.172, 0.123, 0.162], "by_temperature_w_per_m_k": {"100 K": 0.136, "150 K": 0.145, "200 K": 0.149, "250 K": 0.151, "300 K": 0.152, "400 K": 0.154, "500 K": 0.154, "600 K": 0.154}}, "dielectric_response": {"method": "Perturbation theory in r²SCAN+rVV10 by our DFT code, on one shifted k-point, with the ions' part from the harmonic modes at Γ. One soft mode can dominate that part in a cell.", "known_error": "These weren't checked against measurements, and defect levels in a quenched cell's gap can inflate them. In 99 chalcogenide cells the electronic constant was a median 6% above that of a method in VASP, and the static one 9%.", "electronic_dielectric_constant": 7.17, "static_dielectric_constant": 11.5, "mean_born_charges_e": {"As": 2.02, "S": -1.16, "Se": -0.91}}, "run_times": ["r²SCAN+rVV10 relaxation, perturbation theory with a field and Allen–Feldman sums in our DFT code (100 atoms): 852 s on 16 vCPUs (AMD EPYC)."]}